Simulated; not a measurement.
{"formula": "Ag2ZnCoF6", "space_group": "P2_1/c", "property": "dielectric response", "method": {"name": "r²SCAN+U (U = 2.3 eV on Co) finite displacements for the vibrations and the Born charges, by forces and Berry phases, and HSE06 perturbation theory for the electronic permittivity, at 0 K, in its magnetic order and averaged over that order's domains", "program": "dft", "known_error": "In our tests of this method on magnetic insulators in which HSE06 gave a value, most of them with a U, the electronic permittivity was typically 5% from the measured one (12 crystals, whose mean errors reached 10%), and the static one typically 7% (15, many measured at room temperature, whose mean errors reached 21%)."}, "notes": ["Perturbation theory here doesn't take r²SCAN with spin, so the electronic permittivity is HSE06's, on the same structure.", "The indices and the reflectance, at normal incidence, hold well below the gap and above the vibrations, and the polarisability is by Clausius and Mossotti's relation. A single permittivity is a mean over directions, and the single index and the reflectance follow from the mean electronic permittivity. The principal indices are listed lowest first, and the birefringence is their spread.", "Tensors have x along a and y in the plane of a and b, and a Born tensor is that of the atom at its site's listed position, with a row for each direction of the field. An element's sites are numbered in the structure's order.", "The listed frequencies are harmonic, at Γ and transverse, with each degenerate set given once. Stability away from Γ wasn't calculated.", "The remaining notes are on the crystal's structure and ground state.", "In our tests on five chlorides and bromides, the gap in r²SCAN with a U was up to 1.5 eV too narrow. We have tested no fluoride, whose gap may be several eV too narrow.", "r²SCAN+U can choose the wrong magnetic order, or give one to a crystal that really has none."], "structure": {"cell": {"a": 5.626, "b": 5.623, "c": 9.706, "beta": 125.62}, "sites": [["Ag", "4e", 0.2583, 0.0326, 0.7501], ["Zn", "2a", 0, 0, 0], ["Co", "2d", 0.5, 0, 0.5], ["F", "4e", 0.1641, 0.0183, 0.2489], ["F", "4e", 0.2608, 0.7172, 0.0458], ["F", "4e", 0.3241, 0.217, 0.0427]], "relaxed_in": "r²SCAN+U (U = 2.3 eV on Co)", "starting_structure": "a calculated one from the Alexandria database"}, "values": {"static_permittivity": 8.7, "electronic_permittivity": 2.68, "ionic_permittivity": 6.01, "refractive_index": 1.64, "principal_refractive_indices": [1.636, 1.637, 1.642], "birefringence": 0.006, "reflectance_below_the_gap": 0.059, "electronic_polarisability_Å3_per_formula_unit": 10.7, "static_permittivity_tensor": [[7.51, 0, 0.07], [0, 9.47, 0], [0.07, 0, 9.11]], "electronic_permittivity_tensor": [[2.7, 0, 0], [0, 2.68, 0], [0, 0, 2.68]], "born_charges_e": [{"site": "Ag", "mean": 1.4, "tensor": [[1.46, -0.08, 0], [-0.05, 1.39, 0.02], [0, 0.01, 1.36]]}, {"site": "Zn", "mean": 2.38, "tensor": [[2.38, -0.03, 0.03], [-0.01, 2.38, 0.05], [0.02, 0.04, 2.39]]}, {"site": "Co", "mean": 2.29, "tensor": [[2.26, -0.03, -0.02], [-0.02, 2.32, -0.02], [-0.01, 0, 2.3]]}, {"site": "F1", "mean": -1.24, "tensor": [[-1.13, -0.06, -0.02], [-0.09, -1.03, 0], [-0.02, 0, -1.56]]}, {"site": "F2", "mean": -1.25, "tensor": [[-1.33, 0.24, -0.01], [0.24, -1.34, 0.03], [-0.01, 0.04, -1.08]]}, {"site": "F3", "mean": -1.25, "tensor": [[-1.32, -0.24, 0.02], [-0.25, -1.36, 0.04], [0.02, 0.05, -1.07]]}], "infrared_active_frequencies_cm-1": [55, 66, 72, 84, 99, 101, 102, 111, 117, 140, 157, 161, 169, 171, 175, 197, 200, 209, 212, 225, 241, 242, 250, 263, 273, 284, 329, 403, 406, 415, 420, 422, 425], "permittivity_that_each_adds": [0.0, 0.04, 0.2, 0.35, 0.29, 0.18, 0.09, 0.21, 0.03, 0.04, 0.01, 0.16, 0.18, 0.05, 0.96, 0.92, 0.1, 0.35, 0.46, 0.05, 0.07, 0.01, 0.23, 0.24, 0.18, 0.0, 0.01, 0.02, 0.17, 0.02, 0.18, 0.03, 0.17], "other_optical_frequencies_cm-1": [44, 71, 72, 73, 74, 76, 87, 92, 102, 146, 156, 181, 206, 208, 247, 251, 262, 290, 299, 300, 304, 428, 474, 505], "highest_polar_longitudinal_frequency_cm-1": 488}, "ground_state": {"method": "r²SCAN+U", "program": "dft", "energy_above_hull_meV_per_atom": 0, "magnetic_order": "antiferromagnetic"}, "notes_on_the_results": {"notes": ["Of the 6.01 that the ions add to the mean permittivity, 0.96 comes from the vibration at 175 cm⁻¹ (kinetic energy 63% F, 21% Zn and 13% Co) and 0.92 from that at 197 cm⁻¹ (60% F, 24% Zn and 13% Co). The lowest vibration that adds 0.1 or more is at 72 cm⁻¹ (84% Ag), and adds 0.20. The polar vibrations' mean frequency, weighted by what each adds and taken over inverse squares, is 148 cm⁻¹.", "The lowest optical vibration's kinetic energy is 52% F and 48% Ag, and the highest one's 100% F.", "The structure's symmetry forbids piezoelectricity.", "A comparison in PBEsol, with a U of 3.32 eV on Co, on the crystal relaxed again, gave no result. One of its runs stopped before its end. That relaxation, and any run in PBEsol with phonons or Berry phases, count in this record's times, but not in its values."]}, "run_times": {"this_property": ["r²SCAN+U finite-difference Γ-point phonons with their ground state (40 atoms, 32 k-points, spin-polarised): 96 min on 16 vCPUs (AMD EPYC).", "r²SCAN+U single point with Berry-phase polarisation, 61 runs (40 atoms, 4×4×4 k-mesh, spin-polarised): 65 s to 4.9 min each on 16 vCPUs, summing to 2.6 h.", "HSE06 single point (40 atoms, 12 k-points, spin-polarised): 22 min on 16 vCPUs (AMD EPYC).", "HSE06 DFPT permittivity and Born charges with their ground state (40 atoms, 12 k-points, further k-points of its own for the field's response, spin-polarised): 27 min on 32 vCPUs (AMD EPYC).", "PBEsol+U single point, 3 runs (40 atoms, spin-polarised): from 10 s (16 k-points) to 51 s (96 k-points) on 16 vCPUs (AMD EPYC), summing to 79 s.", "PBEsol+U search for the lowest filling of the orbitals (40 atoms, 8 k-points, spin-polarised, light settings): 6.1 min on 16 vCPUs (Intel Xeon).", "PBEsol+U relaxation (40 atoms, 16 k-points, spin-polarised, 4 steps): 23 s on 16 vCPUs (AMD EPYC).", "PBEsol+U single point with band energies, 2 runs (40 atoms, 96 k-points, spin-polarised): 54 s (bands at 17 k-points) and 81 s (bands at 92 k-points) on 16 vCPUs (AMD EPYC).", "PBEsol+U DFPT Γ-point phonons, permittivity and Born charges with their ground state, unfinished (40 atoms, 48 k-points, spin-polarised): 15 h on 16 vCPUs (Intel Xeon).", "Together these used 330 vCPU-hours."]}}